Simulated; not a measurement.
{"material": "amorphous SiO₂/largely crystalline HfO₂ with an oxide layer of 50% Sr and 50% Zr", "family": "dipole layers between amorphous silica and largely crystalline hafnia", "design": {"dopant": "Zr", "codopant": "Sr", "share": 50}, "added_cations_1e14_per_cm2": {"Sr": 3.63, "Zr": 3.63}, "method": "Learned potentials made this structure. NEP89 quenched the two films, and PET-MAD relaxed them, and then, with every mass set to 25 u, melted the middle of the stack at 5000 K, held it at 3200 K for 4.5 ps, cooled it to 1400 K in 9 ps and then to 100 K, and relaxed it. r²SCAN at 500 eV (PAW, Γ point, dipole correction) then relaxed it for up to 12 steps, towards 0.12 eV/Å. Atoms tagged 0 stayed where the potentials put them, and those tagged 2 moved as one body. The undoped stacks' and crystalline oxides' values were calculated beforehand in the DFT code, with the same PAW files. A threshold shift is the vacuum step of a blank, which is the same stack with a layer of HfO₂, less this stack's.", "check_against_measurements": "This method missed its check: for six elements, differences between mean shifts were 0.32 V off, where 0.25 was allowed and predicting no change gives 0.44. That supports a large change's direction, and not its size. The other quantities are unchecked. Measured with Sr alone, in other stacks: the most negative of five caps of unknown dose (Kirsch et al., Applied Physics Letters, 2008), whose shifts were 0.25 to 0.6 V in size (Sivasubramani et al., VLSI Symposium 2007). No measured shift was compared for Zr.", "limits": "There is no silicon channel, gate metal or fixed charge, and the layer was put at the interface by hand. The potentials have no explicit long-range electrostatics. PET-MAD's energies favour large dipoles more than r²SCAN's do, so it probably exaggerates differences between layers. The slab's free faces can set its gap. The melt's height is fixed by an assumed volume for each oxide, which the added thickness mostly repeats.", "note": "This is one small glass. Its step scatters from glass to glass by 0.6 to 1.2 V, depending on the layer, so only the mean of many is a prediction. A state's shares are as the DFT code divides it among the atoms, and another division would give other shares.", "zero_of_the_shifts": "The blank only adds HfO₂ to HfO₂, which should shift nothing, yet its vacuum step lies 0.26 ± 0.05 V from that of the stack with no layer, for an unknown cause. So the zero of these shifts is unsure by about that much, and those from the blank were mostly more negative than the measured ones.", "threshold_shift_of_all_cells_V": {"mean": -0.602, "standard_error": 0.078, "cells": 128, "mean_from_the_stack_with_no_layer": -0.338}, "r2SCAN": {"vacuum_step_hafnia_less_silica_eV": -2.978, "slab_gap_eV": 1.539, "highest_filled_state_shares": {"O": 0.94, "Si": 0.04, "Hf": 0.0, "Zr": 0.0, "Sr": 0.03}, "lowest_empty_state_shares": {"O": 0.41, "Si": 0.0, "Hf": 0.2, "Zr": 0.38, "Sr": 0.01}, "threshold_shift_V": 2.231, "largest_force_left_eV_per_angstrom": 0.085, "dopants": {"Sr": {"effective_coordination_number": 4.37, "oxygen_bond_angstrom": 2.475, "share_of_its_oxygens_on_Si": 0.56, "share_of_its_oxygens_on_Hf": 0.33}, "Zr": {"effective_coordination_number": 4.94, "oxygen_bond_angstrom": 2.065, "share_of_its_oxygens_on_Si": 0.22, "share_of_its_oxygens_on_Hf": 0.67}}, "Si_O_Si_bridges": 43, "oxygens_on_one_Si": 10, "O_O_bonds": 0}, "structure_from_the_learned_potentials": {"cell_angstrom": [10.5, 10.5, 29.0], "elements": "O Si Si O Si Si O O O O O O O O Si Si O Si O O Si O Si O O O O O O O O O Si Si Si Si O Si O O O O O O O O O Si Si Si O O Si O Si Si Si O O Si O Si O O O O O O O O Si O O O O Hf O Hf Hf O O Hf O O Hf O O O O O O O O O Hf O O O O Hf Hf O Hf Hf Hf O O Hf O Hf O O Hf Hf Hf O Hf O Hf Hf O Hf O O O O O O O O O O O O Hf O O Hf O O Hf Hf O O Zr O O O O Sr O O O O Sr Zr Zr O O O O Zr Sr Sr", "tags": "00111101010010011110101010000111100000111001111110000100010111100000100121211221211121122222111212121221122221222221121211111112212111122221121211111111111111111111", "positions_angstrom": [[3.792, 8.636, 7.621], [7.759, 6.128, 5.888], [9.632, 1.062, 9.43], [5.436, 8.458, 13.826], [0.441, 8.617, 9.022], [3.229, 9.052, 10.393], [2.529, 9.743, 5.692], [3.965, 5.093, 9.758], [0.84, 8.974, 7.495], [9.903, 7.277, 9.137], [9.82, 1.981, 8.024], [0.315, 0.647, 6.004], [10.367, 1.765, 10.734], [5.934, 2.507, 5.598], [5.158, 8.145, 8.362], [1.228, 2.42, 14.594], [8.734, 3.491, 11.747], [3.195, 1.281, 9.01], [2.577, 3.347, 14.372], [5.305, 6.587, 7.98], [3.994, 3.932, 14.907], [7.894, 6.068, 7.499], [5.074, 4.856, 12.277], [7.062, 10.428, 5.552], [6.724, 3.046, 9.72], [6.581, 5.103, 5.44], [7.075, 1.338, 7.75], [5.059, 8.904, 5.315], [7.426, 7.683, 5.479], [4.7, 8.413, 9.88], [1.805, 8.298, 9.913], [5.77, 0.598, 10.453], [7.596, 3.993, 10.654], [0.003, 4.905, 6.027], [1.467, 10.311, 6.777], [2.9, 5.617, 5.821], [6.392, 8.9, 7.62], [5.436, 4.038, 5.905], [1.591, 4.763, 10.985], [4.664, 6.424, 12.349], [8.1, 0.885, 9.83], [0.161, 3.307, 5.874], [8.515, 2.015, 5.701], [6.549, 4.846, 11.589], [9.501, 9.013, 18.252], [3.484, 8.849, 11.966], [2.746, 2.692, 9.687], [9.616, 2.103, 12.168], [6.304, 1.451, 9.207], [7.073, 1.446, 6.131], [10.377, 5.223, 7.626], [4.625, 1.343, 8.329], [3.629, 8.592, 5.985], [8.58, 5.101, 9.814], [6.535, 8.962, 5.981], [9.963, 1.967, 6.404], [4.356, 5.309, 8.245], [0.442, 3.044, 15.954], [9.2, 5.596, 5.306], [2.924, 4.053, 10.542], [2.998, 0.098, 10.112], [4.176, 7.843, 13.013], [10.192, 9.982, 9.487], [1.372, 5.433, 5.353], [4.016, 4.548, 5.234], [2.956, 5.472, 7.446], [5.168, 4.098, 7.52], [2.117, 0.875, 7.85], [8.707, 0.981, 12.808], [3.246, 7.139, 5.413], [9.157, 5.873, 8.479], [0.955, 8.453, 16.244], [4.253, 7.449, 23.766], [4.295, 3.93, 20.034], [0.755, 10.263, 23.721], [5.967, 0.044, 19.65], [4.296, 9.165, 20.094], [0.755, 3.643, 22.231], [4.255, 8.895, 22.244], [9.769, 6.449, 17.694], [6.007, 5.058, 21.75], [2.568, 5.102, 19.558], [7.793, 3.941, 20.127], [9.425, 3.9, 18.085], [4.254, 3.642, 22.233], [4.155, 1.16, 19.507], [7.722, 1.186, 20.085], [6.007, 10.308, 21.76], [0.754, 5.008, 23.706], [7.752, 10.262, 23.72], [7.757, 5.01, 23.706], [2.505, 5.057, 21.75], [4.088, 0.616, 16.715], [9.444, 7.742, 13.42], [2.428, 0.084, 19.705], [7.752, 2.205, 23.762], [0.253, 2.643, 13.296], [7.752, 7.449, 23.765], [3.86, 8.357, 16.351], [6.004, 6.305, 23.336], [7.686, 7.951, 18.265], [4.253, 2.203, 23.764], [0.755, 8.896, 22.246], [7.76, 2.55, 18.636], [2.424, 10.2, 16.364], [2.505, 2.528, 21.949], [9.505, 7.782, 21.954], [7.754, 8.896, 22.245], [9.503, 10.308, 21.764], [5.964, 5.255, 19.572], [6.004, 7.782, 21.953], [2.504, 10.309, 21.762], [9.504, 6.303, 23.336], [9.503, 1.061, 23.345], [2.504, 6.304, 23.336], [0.72, 9.178, 20.112], [9.546, 5.317, 19.655], [0.754, 2.205, 23.761], [9.474, 10.497, 19.684], [6.004, 1.057, 23.343], [2.477, 9.106, 18.312], [0.745, 7.893, 18.442], [4.704, 2.944, 15.929], [0.719, 1.243, 19.991], [7.829, 6.424, 19.627], [3.973, 3.793, 11.793], [1.643, 0.889, 14.944], [9.504, 2.53, 21.951], [4.258, 10.261, 23.718], [4.214, 6.402, 19.764], [4.256, 5.008, 23.706], [2.433, 6.552, 17.918], [0.753, 6.425, 19.848], [5.206, 4.374, 13.86], [4.272, 7.909, 18.398], [9.505, 5.057, 21.749], [6.003, 2.529, 21.95], [7.753, 3.644, 22.232], [2.505, 7.783, 21.954], [6.131, 3.832, 18.129], [0.674, 2.518, 18.376], [2.504, 1.059, 23.344], [7.698, 9.168, 20.037], [0.754, 7.449, 23.765], [9.581, 7.635, 15.24], [0.633, 6.024, 15.284], [8.495, 5.644, 15.276], [2.523, 3.557, 18.134], [7.812, 8.205, 16.177], [10.287, 5.8, 11.788], [3.762, 5.355, 15.671], [6.301, 1.307, 17.975], [0.722, 3.898, 20.0], [5.99, 9.16, 18.126], [6.138, 6.371, 15.315], [9.903, 4.824, 16.259], [4.457, 2.475, 17.85], [2.891, 7.478, 13.945], [9.396, 1.387, 18.141], [1.757, 0.924, 17.794], [5.954, 6.652, 17.908], [2.473, 6.886, 15.737], [5.949, 9.991, 15.74], [7.369, 9.973, 11.608]]}, "structure_after_r2SCAN": {"cell_angstrom": [10.5, 10.5, 29.0], "elements": "O Si Si O Si Si O O O O O O O O Si Si O Si O O Si O Si O O O O O O O O O Si Si Si Si O Si O O O O O O O O O Si Si Si O O Si O Si Si Si O O Si O Si O O O O O O O O Si O O O O Hf O Hf Hf O O Hf O O Hf O O O O O O O O O Hf O O O O Hf Hf O Hf Hf Hf O O Hf O Hf O O Hf Hf Hf O Hf O Hf Hf O Hf O O O O O O O O O O O O Hf O O Hf O O Hf Hf O O Zr O O O O Sr O O O O Sr Zr Zr O O O O Zr Sr Sr", "tags": "00111101010010011110101010000111100000111001111110000100010111100000100121211221211121122222111212121221122221222221121211111112212111122221121211111111111111111111", "positions_angstrom": [[3.792, 8.636, 7.621], [7.759, 6.128, 5.888], [9.703, 1.101, 9.426], [5.139, 8.333, 13.858], [0.403, 8.607, 9.003], [3.192, 9.025, 10.353], [2.529, 9.743, 5.692], [3.958, 5.085, 9.76], [0.84, 8.974, 7.495], [9.849, 7.292, 9.112], [9.82, 1.981, 8.024], [0.315, 0.647, 6.004], [10.508, 1.731, 10.732], [5.934, 2.507, 5.598], [5.158, 8.145, 8.362], [1.075, 2.272, 14.46], [8.651, 3.356, 11.665], [3.186, 1.268, 8.998], [2.432, 3.167, 14.229], [5.305, 6.587, 7.98], [3.866, 3.722, 14.758], [7.894, 6.068, 7.499], [5.039, 4.738, 12.197], [7.062, 10.428, 5.552], [6.547, 3.002, 9.71], [6.581, 5.103, 5.44], [7.075, 1.338, 7.75], [5.059, 8.904, 5.315], [7.426, 7.683, 5.479], [4.651, 8.355, 9.881], [1.767, 8.31, 9.872], [5.893, 0.369, 10.291], [7.535, 3.905, 10.574], [0.003, 4.905, 6.027], [1.467, 10.311, 6.777], [2.9, 5.617, 5.821], [6.392, 8.9, 7.62], [5.436, 4.038, 5.905], [1.572, 4.74, 10.951], [4.655, 6.315, 12.327], [8.214, 1.111, 9.922], [0.161, 3.307, 5.874], [8.515, 2.015, 5.701], [6.527, 4.766, 11.557], [9.203, 8.748, 18.042], [3.336, 8.76, 11.936], [2.716, 2.688, 9.614], [9.558, 1.989, 12.057], [6.194, 1.423, 9.137], [7.073, 1.446, 6.131], [10.377, 5.223, 7.626], [4.625, 1.343, 8.329], [3.629, 8.592, 5.985], [8.552, 5.027, 9.777], [6.535, 8.962, 5.981], [9.963, 1.967, 6.404], [4.356, 5.309, 8.245], [0.284, 2.835, 15.849], [9.2, 5.596, 5.306], [2.891, 4.031, 10.484], [3.029, 0.093, 10.116], [3.992, 7.69, 12.926], [10.11, 9.956, 9.479], [1.372, 5.433, 5.353], [4.016, 4.548, 5.234], [2.956, 5.472, 7.446], [5.168, 4.098, 7.52], [2.117, 0.875, 7.85], [8.759, 0.813, 12.738], [3.246, 7.139, 5.413], [9.157, 5.873, 8.479], [0.667, 8.191, 16.024], [3.94, 7.221, 23.517], [3.991, 3.699, 19.808], [0.443, 10.036, 23.472], [5.65, -0.187, 19.404], [3.999, 8.927, 19.856], [0.442, 3.416, 21.982], [3.943, 8.667, 21.995], [9.567, 6.155, 17.429], [5.694, 4.831, 21.5], [2.265, 4.864, 19.313], [7.498, 3.712, 19.886], [9.1, 3.652, 17.813], [3.942, 3.415, 21.984], [3.844, 0.923, 19.28], [7.418, 0.956, 19.851], [5.694, 10.08, 21.51], [0.441, 4.781, 23.457], [7.44, 10.035, 23.472], [7.444, 4.782, 23.457], [2.192, 4.829, 21.501], [3.763, 0.362, 16.549], [9.226, 7.627, 13.227], [2.102, -0.141, 19.455], [7.44, 1.977, 23.513], [0.085, 2.671, 13.229], [7.44, 7.222, 23.516], [3.494, 8.096, 16.15], [5.691, 6.077, 23.087], [7.348, 7.748, 18.032], [3.94, 1.975, 23.515], [0.442, 8.669, 21.997], [7.456, 2.315, 18.403], [2.13, 9.944, 16.116], [2.193, 2.301, 21.7], [9.192, 7.554, 21.706], [7.442, 8.668, 21.996], [9.191, 10.081, 21.516], [5.666, 5.033, 19.326], [5.691, 7.554, 21.704], [2.191, 10.082, 21.513], [9.191, 6.076, 23.087], [9.19, 0.834, 23.096], [2.192, 6.077, 23.087], [0.417, 8.955, 19.879], [9.254, 5.07, 19.387], [0.442, 1.977, 23.512], [9.178, 10.268, 19.433], [5.691, 0.83, 23.094], [2.167, 8.856, 18.101], [0.457, 7.643, 18.215], [4.531, 2.634, 15.716], [0.406, 1.02, 19.748], [7.553, 6.188, 19.35], [3.922, 3.691, 11.727], [1.426, 0.712, 14.724], [9.191, 2.302, 21.702], [3.946, 10.033, 23.469], [3.907, 6.165, 19.527], [3.943, 4.781, 23.458], [2.12, 6.286, 17.702], [0.439, 6.201, 19.645], [5.111, 4.212, 13.782], [3.958, 7.675, 18.155], [9.193, 4.829, 21.5], [5.69, 2.302, 21.701], [7.44, 3.416, 21.983], [2.192, 7.555, 21.705], [5.814, 3.597, 17.923], [0.372, 2.282, 18.091], [2.192, 0.832, 23.095], [7.372, 8.941, 19.796], [0.442, 7.222, 23.516], [9.317, 7.442, 15.038], [0.345, 5.773, 14.974], [8.215, 5.469, 15.021], [2.251, 3.292, 17.92], [7.548, 8.018, 15.984], [10.237, 5.482, 11.945], [3.575, 5.106, 15.58], [6.003, 1.072, 17.745], [0.408, 3.664, 19.732], [5.663, 8.947, 17.87], [5.877, 6.274, 15.088], [9.602, 4.591, 15.987], [4.151, 2.242, 17.636], [2.673, 7.151, 13.731], [9.082, 1.139, 17.891], [1.399, 0.637, 17.55], [5.653, 6.433, 17.693], [2.199, 6.583, 15.509], [5.733, 9.973, 15.514], [7.656, 9.808, 11.27]]}, "run_times": ["melt and quench of 2 cells with the learned potential PET-MAD, 64 runs (164 atoms): 3,184 to 4,962 s each on 4 vCPUs (AMD EPYC, Intel Xeon).", "r²SCAN relaxation, 128 runs (164 atoms): 120 to 1,260 s each on 16 vCPUs (AMD EPYC, Intel Xeon).", "HSE06 single point, 4 runs (164 atoms): 461 to 1,024 s each on 16 vCPUs (AMD EPYC, Intel Xeon)."]}